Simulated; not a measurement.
{"formula": "Li2AgNbS4", "space_group": "Pmn2_1", "property": "relaxed structure and formation energy", "method": {"name": "r²SCAN", "program": "dft", "known_error": "On compounds other than oxides and halides in our tests, it missed measured formation enthalpies by 0.06 eV per atom and volumes by 1.6% on average. Its competing phases and elements may have used any of our builds. Put on one zero, their energies agreed within 0.13 meV per atom in nine of ten, but about one magnetic run in fifty ended in another state."}, "notes": ["A learned potential took the relaxation's first steps, and DFT finished it. No distortion of lower symmetry was looked for, except any that an order of spins or orbitals brings, so the crystal may be unstable against one.", "The hull is built from a list of measured and predicted phases of these elements, in the same method. Most of those were relaxed by a learned potential and then loosely by DFT, which in a few left the potential's cell as it was.", "In our tests the cohesive energies of 22 transition metals missed by 0.4 eV per atom on average, and a compound carries its elements' errors in proportion.", "A label such as S1 counts that element's sites, in the structure's order.", "The formation energy is relative to bcc Li, fcc Ag, bcc Nb and orthorhombic S₈.", "Our list of phases has no other structure of this formula, so none was compared.", "r²SCAN puts Cu's and Ag's filled d levels too high, so such a compound's gap is typically 0.6 to 1.1 eV too narrow, and can close."], "values": {"formation_energy_eV_per_atom": -1.081, "energy_above_hull_meV_per_atom": 9, "cohesive_energy_eV_per_atom": 4.11, "band_gap_eV": 2.19, "gap_is_direct": false, "least_direct_gap_eV": 2.21, "density_g_per_cm3": 3.19, "volume_Å3_per_atom": 22.29, "magnetic_order": "none", "dimensions_of_bonding": 3, "is_polar": true, "nearest_neighbours_Å": {"Nb–S": 2.28, "Li–S": 2.45, "Ag–S": 2.54}, "neighbours": {"Li": "4 S (2 at 2.45 and 2 at 2.47 Å) [LiS₄ tetrahedron, angles 106 to 112°]", "Ag": "4 S (1 at 2.54 and 3 at 2.57 Å) [AgS₄ tetrahedron]", "Nb": "4 S (1 at 2.28 and 3 at 2.29 Å) [NbS₄ tetrahedron]", "S1": "1 Nb at 2.29 Å, 2 Li at 2.45 Å and 1 Ag at 2.54 Å", "S2": "1 Nb at 2.28 Å, 2 Li at 2.45 Å and 1 Ag at 2.57 Å", "S3": "1 Nb at 2.29 Å, 2 Li at 2.47 Å and 1 Ag at 2.57 Å"}, "shortest_distances_of_other_pairs_Å": {"Li–Ag": 3.88, "Li–Nb": 3.92, "Ag–Nb": 3.92, "Li–Li": 3.93}, "lowest_mixture_of_other_formulas": [{"formula": "Li3NbS4", "space_group": "I-43m", "share_of_atoms": 0.667, "formation_energy_eV_per_atom": -1.353, "structure_is_from": "the Materials Project"}, {"formula": "Ag3NbS4", "space_group": "P-43m", "share_of_atoms": 0.333, "formation_energy_eV_per_atom": -0.563, "structure_is_by_analogy": true}], "energy_above_that_mixture_meV_per_atom": 9}, "structure": {"cell": {"a": 7.933, "b": 6.874, "c": 6.541}, "sites": [["Li", "4b", 0.2475, 0.1679, 0], ["Ag", "2a", 0, 0.3485, 0.4939], ["Nb", "2a", 0, 0.6744, 0.0022], ["S", "2a", 0, 0.3559, 0.1061], ["S", "2a", 0, 0.6897, 0.6538], ["S", "4b", 0.2358, 0.8288, 0.1226]], "relaxed_in": "r²SCAN", "before_relaxation": {"source": "a calculated one from the Alexandria database", "space_group": "Pmn2_1", "cell": {"a": 7.99, "b": 6.933, "c": 6.572}, "sites": [["Li", "4b", 0.2472, 0.1689, 0], ["Ag", "2a", 0, 0.3491, 0.4965], ["Nb", "2a", 0, 0.6747, 0.0023], ["S", "2a", 0, 0.357, 0.1077], ["S", "2a", 0, 0.6908, 0.6533], ["S", "4b", 0.2357, 0.8295, 0.1219]]}}, "notes_on_the_results": {"notes": ["Through its 4 S, Li shares corners with 4 Li (Li–S–Li 106 to 110°), 4 Ag and 4 Nb. Through its 4 S, Ag shares corners with 8 Li and 4 Nb. Through its 4 S, Nb shares corners with 8 Li and 4 Ag.", "No moments survive from a start with parallel spins.", "The band gap is indirect, from the zone-boundary point k = (0, 0.5, 0) to a point near k = (0, 0.5, 0.3). At their nearest, the two edges' k-points lie 0.29 Å⁻¹ apart. The least direct gap lies at the zone-boundary point k = (0, 0.5, 0). Here k is in the reciprocal axes of the conventional cell."]}, "run_times": {"relaxation_and_ground_state": ["The learned potential PET-MAD, first guess at the structure, which DFT may not use (16 atoms): 19 s on 4 vCPUs (AMD EPYC).", "r²SCAN single point, 2 runs (16 atoms): 42 s (120 k-points) and 44 s (36 k-points, spin-polarised) on 4 vCPUs (Intel Xeon).", "r²SCAN relaxation (16 atoms, 36 k-points, 4 steps): 11 s on 16 vCPUs (Intel Xeon).", "r²SCAN single point with band energies, 2 runs (16 atoms, 36 k-points): 15 s (bands at 35 k-points) and 21 s (bands at 67 k-points) on 16 vCPUs (Intel Xeon).", "r²SCAN single point with band energies (16 atoms, 36 k-points, bands at 7 k-points): 16 s on 4 vCPUs (Intel Xeon).", "Together these used 21 vCPU-minutes."]}}